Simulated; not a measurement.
{"formula": "Ca3ZrSi2O9", "space_group": "P2_1/c", "property": "the electronic and static permittivities, Born charges and optical vibrations at Γ", "method": {"name": "the dielectric response, starting from the crystal as relaxed in r²SCANh", "program": "our DFT code", "run_in": "r²SCANh", "as_run": ["Our DFT code calculated the response to a field and the vibrations at Γ by perturbation theory in r²SCANh, for the relaxed crystal. The force constants come from a coarser k-mesh than usual, and are corrected by the change that r²SCAN shows between the two."], "by_quantity": ["birefringence: r²SCANh, of the electrons alone, at long wavelengths; in size", "refractive index: r²SCANh, of the electrons alone, at long wavelengths"], "in_general": "Perturbation theory gives the electronic permittivity and, except in most magnets, the Born charges. Where it can't take the ground state's functional, another stands in. Harmonic vibrations give the ions' part. Against measurements, r²SCAN's electronic permittivity was typically 5% off (HSE06's 2%), at worst 31% high or 66% low, and the top frequency 3%. Across 120 crystals, r²SCAN's static permittivity was typically 4% off below 20, and 21% above. Our DFT code gives the electrons' response and force constants. A repeat uses VASP. Our own scripts take slopes where runs give only forces or Berry phases, impose symmetry and sum rules, find the modes, and apply Gonze and Lee's formulas."}, "notes": ["Our DFT code calculated the response to a field and the vibrations at Γ by perturbation theory in r²SCANh, for the relaxed crystal. The force constants come from a coarser k-mesh than usual, and are corrected by the change that r²SCAN shows between the two."], "structure": {"cell": {"a": 7.362, "b": 10.162, "c": 10.412, "beta": 91.1}, "sites": [["Ca", "4e", 0.1183, 0.172, 0.0881], ["Ca", "4e", 0.3647, 0.0789, 0.3871], ["Ca", "4e", 0.3729, 0.6954, 0.4005], ["Zr", "4e", 0.1227, 0.5641, 0.115], ["Si", "4e", 0.1676, 0.6233, 0.6835], ["Si", "4e", 0.4018, 0.1352, 0.8088], ["O", "4e", 0.0856, 0.0045, 0.2533], ["O", "4e", 0.0947, 0.1109, 0.5108], ["O", "4e", 0.1066, 0.7363, 0.2433], ["O", "4e", 0.1419, 0.6188, 0.5311], ["O", "4e", 0.3062, 0.5001, 0.2631], ["O", "4e", 0.3421, 0.6082, 0.0156], ["O", "4e", 0.3559, 0.2351, 0.2245], ["O", "4e", 0.3794, 0.168, 0.9581], ["O", "4e", 0.3834, 0.6062, 0.7265]], "relaxed_in": "r²SCANh", "starting_structure": "a measured one from the Crystallography Open Database"}, "values": {"electronic_permittivity": 3.01, "static_permittivity": 11.2, "refractive_index": 1.736, "birefringence": 0.027, "lowest_optical_vibration_at_Γ_in_cm⁻¹": 85, "highest_vibration_at_Γ_without_the_longitudinal_shift_in_cm⁻¹": 1062, "highest_vibration_at_Γ_with_the_longitudinal_shift_in_cm⁻¹": 1105}, "notes_on_the_results": {"notes": ["Electronic permittivity ε∞, with the ions held: 2.97 along b, and from 3.01 to 3.06 in the plane of a and c, with a mean of 3.01. Well below the gap and above the vibrations, the mean gives a refractive index of 1.736, and the birefringence is 0.027.", "Born charges in e, as means over directions, with their range over an element's sites: Ca +2.35 to +2.47, Zr +4.75, Si +3.13 to +3.14, O −2.24 to −1.86.", "Static permittivity, with the ions free and the cell held: 11.6 along b, and from 9.72 to 12.2 in the plane of a and c, with a mean of 11.2. Of the 8.16 that the ions add to the mean, 0.74 comes from the vibration at 94 cm⁻¹ (kinetic energy 56% O and 31% Ca). The polar vibrations' mean frequency, weighted by what each adds and taken over inverse squares, is 175 cm⁻¹.", "Optical vibrations at Γ, without the longitudinal shift, run from 85 to 1062 cm⁻¹, and number 177. The lowest one's kinetic energy is 42% O, 35% Ca and 20% Zr, and the highest one's 59% O and 40% Si. With the field that a long polar wave brings, the highest frequency in any direction is 1105 cm⁻¹."]}, "run_times": {"this_calculation": ["Our DFT code, r²SCANh DFPT Γ-point phonons with their ground state (60 atoms, 6 k-points): 2.8 h on 32 vCPUs (AMD EPYC).", "Our DFT code, r²SCAN DFPT Γ-point phonons with their ground state, 2 runs (60 atoms): 2.7 min (6 k-points) and 3.6 min (12 k-points) on 16 vCPUs (AMD EPYC).", "Our DFT code, r²SCANh single point (60 atoms, 4 k-points): 37 s on 16 vCPUs (Intel Xeon).", "Our DFT code, r²SCANh DFPT permittivity and Born charges with their ground state (60 atoms, 4 k-points): 10 min on 32 vCPUs (AMD EPYC).", "Together these used 95 vCPU-hours."]}}